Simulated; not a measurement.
{"formula": "CeEuAgTe3", "space_group": "Cmcm", "property": "a calculation that gave no result", "of": {"calculation": "the spins' linear response", "settings": {"transition": "Curie", "functional": "r2SCAN+U"}}, "method": {"name": "the spins' linear response, for the crystal as relaxed in r²SCAN+rVV10", "program": "dft"}, "notes": ["The remaining notes are on the crystal's structure and ground state.", "r²SCAN leaves the 4f electron of trivalent Ce at the Fermi level, which can make an insulator a metal. A partly filled 4f shell has several states in r²SCAN, and a calculation can end in one that is up to 0.1 eV per atom above the lowest. r²SCAN can make the volume of a compound of divalent Eu 5% too small.", "r²SCAN puts europium's filled 4f states too high, so the real gap may be much wider than r²SCAN's.", "The ground state's two gaps alone don't show whether spin–orbit coupling has inverted the bands.", "With spin–orbit coupling a gap in r²SCAN+rVV10 is usually too narrow, unless the bands are inverted, so it needn't be nearer the real one than the gap without.", "r²SCAN+rVV10 can choose the wrong magnetic order, or give one to a crystal that really has none."], "caution": "The crystal's structure or ground state is in some doubt; see the notes after the results.", "structure": {"cell": {"a": 4.45, "b": 14.597, "c": 11.62}, "sites": [["Ag", "4c", 0, 0.4752, 0.25], ["Ce", "4a", 0, 0, 0], ["Eu", "4c", 0, 0.7594, 0.25], ["Te", "4c", 0, 0.0937, 0.25], ["Te", "8f", 0, 0.3521, 0.0664]], "relaxed_in": "r²SCAN+rVV10", "starting_structure": "a calculated one from the Open Quantum Materials Database"}, "ground_state": {"method": "r²SCAN+rVV10", "program": "dft", "energy_above_hull_meV_per_atom": 10, "magnetic_order": "ferromagnetic", "kind_of_order_is_decided_in_this_method": false}, "notes_on_the_results": {"notes": ["The calculation in r²SCAN+U (U = 5.4 eV on Eu) gave no ordering temperature. In this calculation the order doesn't hold, since some of its spins turn over or die, so there are no values.", "The remaining notes are on the crystal's structure and ground state.", "The magnetic order is undecided, since the states that were compared may fill their orbitals differently."]}, "run_times": {"this_calculation": ["r²SCAN+U single point (12 atoms, 48 k-points, spin-polarised, light settings): 6.1 min on 4 vCPUs (Intel Xeon)."]}}